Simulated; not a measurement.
{"formula": "Cu2HgSiSe2S2", "space_group": "Fmm2", "property": "lattice thermal conductivity", "of": {"temperature_K": 300}, "method": {"name": "the phonons' Boltzmann equation with three-phonon, four-phonon and isotope scattering, and wave-like tunnelling between branches, on forces from r²SCAN", "program": "The DFT code, phono3py 4.13 and FourPhonon 1.3, with our own scripts for the force constants", "known_error": "In our test of r²SCAN near 300 K on 44 crystals that are bonded in three dimensions, it lay typically 13% above single crystals' measured values and 50% above polycrystals', and one in ten was off by a factor of 2."}, "notes": ["Se and S are ordered here on sites with like surroundings, over which a real sample may mix them at random. The conductivity is the ordered model's. Scattering by disorder is left out, so the disordered alloy's may be several times lower, above all where it mixes unlike masses.", "The conductivity is a mean over directions, for the perfect lattice as it is at 0 K, whether or not that survives to this temperature.", "The force constants were fitted to the forces in 178 randomly displaced supercells, with Born charges found by perturbation theory with r²SCAN.", "The strongest bonds set the cubic forces' share, which says little of a loosely held atom.", "The carriers' medians are weighted by the heat that each mode carries, and that of the free path needn't be the product of the other two. These medians follow whichever modes still carry the heat, so more scattering can raise them.", "Branches are counted from the lowest at each wavevector.", "The phonons' mesh has 980 wavevectors, and a listed mode's share of the heat is that of all its equivalent wavevectors together. The modes nearest Γ also stand for the longer waves that the mesh misses, so their shares, and those of the lowest frequencies, depend on the mesh. The four-phonon rates are sampled at random, so the lifetime and share of a mode that is scattered mostly that way can be far off.", "Tunnelling between branches is in the conductivity, and is left out of the shares of the heat and of the medians.", "The grains' walls are taken to scatter every phonon. The values by axis within one grain have the bulk crystal's tunnelling.", "Wavevectors q are in the reciprocal axes of the conventional cell.", "The values leave out spin–orbit coupling.", "The remaining notes are on the crystal's structure and ground state.", "r²SCAN puts Cu's and Ag's filled d levels too high, so such a compound's gap is typically 0.6 to 1.1 eV too narrow, and can close."], "values": {"conductivity_W_per_m_K": 1.2, "conductivity_by_axis_W_per_m_K": {"a": 1.3, "b": 1.4, "c": 0.82}, "isotopically_pure_conductivity_W_per_m_K": 1.2, "conductivity_in_100_nm_grains_W_per_m_K": 0.86, "conductivity_by_axis_within_one_100_nm_grain_W_per_m_K": {"a": 0.95, "b": 1.0, "c": 0.62}, "frequency_below_which_heat_is_carried_in_100_nm_grains_cm-1": {"50%": 47, "90%": 98}, "percent_of_heat_by_the_lowest_three_branches_in_100_nm_grains": 46, "lattice_thermal_diffusivity_mm2_per_s": 0.66, "isochoric_heat_capacity_MJ_per_m3_K": 1.82, "heat_carriers": {"median_free_path_nm": 18, "median_speed_km_per_s": 1.6, "median_lifetime_ps": 12, "percent_of_heat_capacity_that_carries_half_the_heat": 0.54}, "frequency_below_which_heat_is_carried_cm-1": {"50%": 29, "90%": 90}, "percent_of_heat_by_frequency_cm-1": {"0 to 20": 35, "20 to 40": 23, "40 to 60": 18, "60 to 80": 10, "80 to 100": 7, "100 to 120": 2, "over 120": 5}, "percent_of_heat_by_branch": {"1": 21, "2": 26, "3": 13, "4": 12, "5": 6, "6": 5, "7 to 24": 16}, "modes_that_carry_the_most_heat": [{"branch": 2, "at": "q = (0, 1/7, 0)", "equivalent_wavevectors": 2, "frequency_cm-1": 16, "speed_km_per_s": 2.4, "lifetime_ps": 130, "percent_of_heat": 6.1}, {"branch": 1, "at": "q = (1/7, 0, 0)", "equivalent_wavevectors": 2, "frequency_cm-1": 10, "speed_km_per_s": 1.6, "lifetime_ps": 190, "percent_of_heat": 4.3}, {"branch": 2, "at": "q = (1/7, 1/7, 0)", "equivalent_wavevectors": 4, "frequency_cm-1": 20, "speed_km_per_s": 2.0, "lifetime_ps": 72, "percent_of_heat": 4.2}, {"branch": 3, "at": "q = (0, 1/7, 0)", "equivalent_wavevectors": 2, "frequency_cm-1": 27, "speed_km_per_s": 3.9, "lifetime_ps": 23, "percent_of_heat": 3.0}, {"branch": 2, "at": "q = (0, 1/7, 1/5)", "equivalent_wavevectors": 4, "frequency_cm-1": 17, "speed_km_per_s": 1.7, "lifetime_ps": 67, "percent_of_heat": 2.9}, {"branch": 1, "at": "q = (1/7, 1/7, 1/5)", "equivalent_wavevectors": 8, "frequency_cm-1": 17, "speed_km_per_s": 1.6, "lifetime_ps": 41, "percent_of_heat": 2.8}, {"branch": 2, "at": "q = (1/7, 0, 0)", "equivalent_wavevectors": 2, "frequency_cm-1": 16, "speed_km_per_s": 2.4, "lifetime_ps": 57, "percent_of_heat": 2.7}, {"branch": 2, "at": "q = (1/7, 0, 1/5)", "equivalent_wavevectors": 4, "frequency_cm-1": 17, "speed_km_per_s": 1.8, "lifetime_ps": 52, "percent_of_heat": 2.6}], "heat_capacity_weighted_anharmonic_linewidth_percent_of_frequency": 3.9, "cubic_forces_at_classical_thermal_displacements_percent_of_harmonic": 22, "four_phonon_percent_of_heat_carrying_phonons_scattering": 30, "tunnelling_percent_of_conductivity": 8}, "structure": {"cell": {"a": 7.92, "b": 7.962, "c": 10.574}, "sites": [["Cu", "8b", 0.25, 0.25, 0], ["Hg", "4a", 0, 0, 0.2376], ["Si", "4a", 0, 0, 0.7272], ["Se", "8c", 0, 0.2195, 0.8681], ["S", "8d", 0.2167, 0, 0.6043]], "relaxed_in": "r²SCAN", "starting_structure": "a calculated one from the Open Quantum Materials Database"}, "ground_state": {"method": "r²SCAN", "program": "dft", "energy_above_hull_meV_per_atom": 23, "magnetic_order": "none"}, "notes_on_the_results": {"notes": ["The conductivity would be 55% higher without four-phonon scattering, and 1% lower in the relaxation-time approximation.", "Our own correction for the longest sound waves, which phono3py's mesh samples poorly, gives 15% of the conductivity.", "Tunnelling isn't calculated again for the mean values without four-phonon scattering, with one isotope of each element and in grains, but is held at 0.10 W/(m K).", "By the fitted force constants, the lowest optical mode at Γ is 32 cm⁻¹, moving the atoms mostly along a, with 56% of its kinetic energy on Hg, 22% on Cu and 19% on Se; and the lowest mode of the waves that double the cell, at the zone-boundary point q = (0, 0, 1), is 27 cm⁻¹, moving the atoms mostly along a, with 85% of its kinetic energy on Hg. Under 40 cm⁻¹ the fit can be off by tens of cm⁻¹, and can hide a weak instability.", "A separate calculation of its harmonic spectrum, by frozen waves, found no imaginary mode at its own wavevectors."]}, "run_times": {"this_property": ["Drawing of randomly displaced supercells: 2 s on 4 vCPUs (AMD EPYC).", "r²SCAN single point, 66 runs: from 11 s (40 atoms, 9 k-points) to 24 s (40 atoms, 12 k-points) on 16 vCPUs (AMD EPYC), summing to 18 min.", "r²SCAN single point, 116 runs: from 13 s (24 atoms, 12 k-points) to 51 s (40 atoms, 2×2×2 k-mesh) on 4 vCPUs (AMD EPYC), summing to 61 min.", "r²SCAN DFPT permittivity and Born charges with their ground state (8 atoms, 245 k-points, further k-points of its own for the field's response): 72 s on 16 vCPUs (AMD EPYC).", "phono3py and FourPhonon, phonon Boltzmann transport with three-phonon scattering and randomly sampled four-phonon processes, after a fit of force constants to given forces (8 atoms, 980 three-phonon q-points): 3.8 min on 16 vCPUs (Intel Xeon).", "Together these used 10 vCPU-hours."]}}